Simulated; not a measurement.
{"material": "amorphous SiO₂/largely crystalline HfO₂ with an oxide layer of 50% Al and 50% Bi", "family": "dipole layers between amorphous silica and largely crystalline hafnia", "design": {"dopant": "Bi", "codopant": "Al", "share": 50}, "added_cations_1e14_per_cm2": {"Al": 3.63, "Bi": 3.63}, "method": "Learned potentials made this structure. NEP89 quenched the two films, and PET-MAD relaxed them, and then, with every mass set to 25 u, melted the middle of the stack at 5000 K, held it at 3200 K for 4.5 ps, cooled it to 1400 K in 9 ps and then to 100 K, and relaxed it. r²SCAN at 500 eV (PAW, Γ point, dipole correction) then relaxed it for up to 12 steps, towards 0.12 eV/Å. Atoms tagged 0 stayed where the potentials put them, and those tagged 2 moved as one body. The undoped stacks' and crystalline oxides' values were calculated beforehand in the DFT code, with the same PAW files. A threshold shift is the vacuum step of a blank, which is the same stack with a layer of HfO₂, less this stack's.", "check_against_measurements": "This method missed its check: for six elements, differences between mean shifts were 0.32 V off, where 0.25 was allowed and predicting no change gives 0.44. That supports a large change's direction, and not its size. The other quantities are unchecked. Measured with Al alone, in other stacks: +40 mV for each 10¹⁴/cm² (Suarez-Segovia et al., IEEE Electron Device Letters), and +0.12 V for 0.56 nm of its oxide (Zheng et al., IEEE Transactions on Electron Devices, 2022). No measured shift was compared for Bi.", "limits": "There is no silicon channel, gate metal or fixed charge, and the layer was put at the interface by hand. The potentials have no explicit long-range electrostatics. PET-MAD's energies favour large dipoles more than r²SCAN's do, so it probably exaggerates differences between layers. The slab's free faces can set its gap. The melt's height is fixed by an assumed volume for each oxide, which the added thickness mostly repeats.", "note": "This is one small glass. Its step scatters from glass to glass by 0.6 to 1.2 V, depending on the layer, so only the mean of many is a prediction. A state's shares are as the DFT code divides it among the atoms, and another division would give other shares.", "zero_of_the_shifts": "The blank only adds HfO₂ to HfO₂, which should shift nothing, yet its vacuum step lies 0.26 ± 0.05 V from that of the stack with no layer, for an unknown cause. So the zero of these shifts is unsure by about that much, and those from the blank were mostly more negative than the measured ones.", "threshold_shift_of_all_cells_V": {"mean": -0.333, "standard_error": 0.073, "cells": 126, "mean_from_the_stack_with_no_layer": -0.07}, "r2SCAN": {"vacuum_step_hafnia_less_silica_eV": 0.266, "slab_gap_eV": 3.593, "highest_filled_state_shares": {"Si": 0.0, "O": 0.95, "Hf": 0.05, "Al": 0.0, "Bi": 0.0}, "lowest_empty_state_shares": {"Si": 0.01, "O": 0.49, "Hf": 0.04, "Al": 0.01, "Bi": 0.45}, "threshold_shift_V": -1.81, "largest_force_left_eV_per_angstrom": 0.057, "dopants": {"Al": {"effective_coordination_number": 4.38, "oxygen_bond_angstrom": 1.826, "share_of_its_oxygens_on_Si": 0.0, "share_of_its_oxygens_on_Hf": 0.88}, "Bi": {"effective_coordination_number": 3.24, "oxygen_bond_angstrom": 2.148, "share_of_its_oxygens_on_Si": 0.18, "share_of_its_oxygens_on_Hf": 0.64}}, "Si_O_Si_bridges": 47, "oxygens_on_one_Si": 2, "O_O_bonds": 0}, "structure_from_the_learned_potentials": {"cell_angstrom": [10.5, 10.5, 29.0], "elements": "Si O Si Si Si O O O O Si O O Si O O O O O Si O O Si O O Si Si O Si O Si O O O O Si O O Si O Si O O O Si Si O Si Si Si O Si O O O Si O O O O O O O O Si O O O O O Si O O Hf O Hf O O O O O O Hf O O O Hf Hf O Hf O O Hf Hf Hf O O Hf O Hf O O Hf Hf Hf O Hf O O O Hf O O Hf Hf Hf O O O O O O Hf O O Hf O O O O O O O O O O Hf O O Hf Hf O O O O O O Al Bi Al Al Bi O O O O O Bi Bi O O O O Al O", "tags": "00001001110001000001110011011001110110111000011011000011100110111100100022121212221221212222211121112112212222112212212112211122222111111211111111111111111111111111", "positions_angstrom": [[8.664, 9.329, 6.241], [10.185, 8.838, 6.18], [7.684, 6.596, 6.094], [7.259, 2.282, 8.52], [7.884, 8.802, 11.59], [2.057, 10.131, 6.162], [5.978, 1.662, 7.727], [2.672, 5.332, 11.093], [4.286, 6.862, 12.436], [2.806, 2.386, 9.07], [9.453, 3.037, 5.248], [3.985, 9.291, 7.638], [4.941, 5.082, 6.268], [10.109, 10.397, 9.417], [10.035, 4.465, 7.497], [1.264, 8.725, 8.226], [8.048, 9.364, 7.761], [1.68, 3.224, 8.294], [7.469, 8.053, 8.561], [3.658, 9.673, 12.495], [3.676, 7.384, 9.761], [2.091, 9.863, 12.154], [6.226, 5.941, 5.751], [8.746, 0.332, 5.631], [5.277, 4.365, 9.182], [3.975, 6.303, 10.97], [8.416, 2.32, 7.405], [9.144, 0.751, 10.404], [4.174, 3.192, 9.336], [5.539, 1.998, 6.181], [4.389, 0.881, 5.91], [0.43, 6.129, 12.315], [0.089, 7.974, 10.455], [7.844, 1.388, 9.723], [3.386, 0.126, 6.952], [2.225, 2.048, 10.535], [0.426, 4.846, 9.962], [2.026, 5.938, 6.115], [8.595, 10.262, 11.563], [5.117, 9.982, 11.74], [6.762, 3.71, 9.109], [6.88, 1.986, 5.258], [7.811, 8.13, 5.493], [4.512, 8.522, 8.939], [0.859, 4.606, 8.411], [10.059, 1.89, 11.1], [1.068, 2.055, 11.656], [1.22, 8.806, 6.605], [1.143, 4.975, 11.412], [5.2, 5.336, 10.476], [9.922, 4.499, 5.868], [8.8, 5.603, 5.472], [1.813, 5.718, 7.716], [5.887, 7.891, 8.42], [0.017, 7.682, 12.051], [1.109, 3.576, 12.288], [5.574, 0.964, 12.186], [4.932, 5.23, 7.871], [3.539, 5.602, 5.649], [1.925, 9.783, 10.537], [1.471, 0.809, 12.621], [0.9, 5.006, 5.351], [4.9, 9.639, 10.141], [0.715, 9.225, 9.625], [7.846, 8.131, 10.12], [8.629, 10.118, 18.219], [4.967, 3.49, 5.957], [1.839, 7.519, 5.862], [1.132, 8.659, 12.765], [8.409, 1.913, 5.834], [7.998, 6.759, 7.709], [3.024, 1.074, 8.195], [6.172, 5.23, 22.227], [7.284, 3.48, 21.936], [4.937, 10.248, 19.539], [10.005, 10.477, 21.739], [0.201, 2.883, 17.909], [7.615, 1.731, 23.75], [6.305, 2.956, 14.558], [4.806, 1.727, 23.702], [10.004, 3.473, 21.734], [3.508, 10.477, 23.325], [9.394, 6.872, 15.65], [2.036, 10.476, 21.933], [7.286, 10.482, 21.937], [2.014, 9.154, 18.255], [0.92, 1.727, 22.216], [9.614, 5.288, 17.964], [0.922, 8.727, 22.218], [2.364, 8.728, 23.748], [2.363, 1.73, 23.741], [8.76, 3.477, 23.323], [0.922, 5.226, 22.216], [2.008, 2.149, 18.665], [3.525, 8.281, 19.31], [5.307, 9.842, 17.592], [6.173, 8.731, 22.225], [2.512, 2.078, 16.725], [10.066, 6.822, 19.599], [7.054, 5.095, 16.353], [4.756, 10.48, 21.742], [7.327, 5.769, 18.449], [9.69, 3.711, 19.576], [8.759, 10.479, 23.325], [7.617, 5.228, 23.752], [5.252, 3.376, 19.416], [10.058, 1.728, 23.695], [4.806, 5.229, 23.701], [2.034, 6.977, 21.934], [6.17, 1.73, 22.226], [8.051, 2.083, 16.219], [0.636, 0.268, 18.021], [3.509, 6.976, 23.326], [3.506, 3.477, 23.325], [4.185, 0.766, 16.273], [10.003, 6.976, 21.735], [4.806, 8.727, 23.698], [5.651, 7.009, 18.114], [2.363, 5.227, 23.747], [3.496, 1.928, 14.498], [3.351, 3.508, 19.075], [8.762, 6.978, 23.326], [7.616, 8.734, 23.752], [5.761, 1.556, 20.048], [2.006, 3.34, 15.288], [6.949, 3.745, 18.328], [4.755, 6.978, 21.742], [10.058, 5.225, 23.691], [4.755, 3.477, 21.743], [2.035, 3.479, 21.93], [10.058, 8.722, 23.694], [0.309, 2.383, 15.028], [0.529, 7.612, 17.602], [9.54, 10.186, 15.645], [5.642, 0.155, 15.079], [9.772, 0.307, 19.662], [0.766, 1.775, 20.19], [7.284, 6.981, 21.942], [9.952, 1.449, 16.524], [9.086, 8.702, 16.911], [0.519, 8.745, 19.992], [8.451, 7.507, 18.582], [8.491, 5.317, 20.093], [0.682, 5.177, 20.096], [8.945, 7.907, 12.492], [8.739, 1.955, 19.727], [0.073, 6.023, 16.673], [7.369, 6.517, 14.863], [6.679, 3.233, 16.559], [5.59, 8.245, 16.833], [7.322, 1.016, 14.352], [6.398, 8.975, 12.211], [2.886, 9.639, 16.554], [1.368, 5.12, 15.96], [5.964, 8.648, 20.178], [7.25, 8.238, 16.143], [4.689, 2.94, 13.158], [3.297, 6.7, 14.361], [3.47, 4.575, 14.292], [5.015, 7.27, 15.409], [5.72, 5.406, 19.991], [5.214, 2.333, 17.183], [4.93, 7.192, 19.801], [3.101, 0.423, 18.994]]}, "structure_after_r2SCAN": {"cell_angstrom": [10.5, 10.5, 29.0], "elements": "Si O Si Si Si O O O O Si O O Si O O O O O Si O O Si O O Si Si O Si O Si O O O O Si O O Si O Si O O O Si Si O Si Si Si O Si O O O Si O O O O O O O O Si O O O O O Si O O Hf O Hf O O O O O O Hf O O O Hf Hf O Hf O O Hf Hf Hf O O Hf O Hf O O Hf Hf Hf O Hf O O O Hf O O Hf Hf Hf O O O O O O Hf O O Hf O O O O O O O O O O Hf O O Hf Hf O O O O O O Al Bi Al Al Bi O O O O O Bi Bi O O O O Al O", "tags": "00001001110001000001110011011001110110111000011011000011100110111100100022121212221221212222211121112112212222112212212112211122222111111211111111111111111111111111", "positions_angstrom": [[8.664, 9.329, 6.241], [10.185, 8.838, 6.18], [7.684, 6.596, 6.094], [7.259, 2.282, 8.52], [7.894, 8.805, 11.57], [2.057, 10.131, 6.162], [5.978, 1.662, 7.727], [2.651, 5.308, 10.984], [4.189, 6.952, 12.31], [2.804, 2.385, 9.076], [9.453, 3.037, 5.248], [3.985, 9.291, 7.638], [4.941, 5.082, 6.268], [10.134, 10.414, 9.388], [10.035, 4.465, 7.497], [1.264, 8.725, 8.226], [8.048, 9.364, 7.761], [1.68, 3.224, 8.294], [7.469, 8.053, 8.561], [3.662, 9.701, 12.478], [3.634, 7.358, 9.653], [2.095, 9.85, 12.139], [6.226, 5.941, 5.751], [8.746, 0.332, 5.631], [5.274, 4.364, 9.181], [3.929, 6.314, 10.887], [8.416, 2.32, 7.405], [9.165, 0.758, 10.379], [4.179, 3.183, 9.319], [5.539, 1.998, 6.181], [4.389, 0.881, 5.91], [0.438, 6.12, 12.28], [0.085, 7.978, 10.442], [7.852, 1.386, 9.709], [3.386, 0.126, 6.952], [2.225, 2.045, 10.534], [0.386, 4.821, 9.951], [2.026, 5.938, 6.115], [8.631, 10.25, 11.52], [5.114, 9.984, 11.712], [6.762, 3.711, 9.105], [6.88, 1.986, 5.258], [7.811, 8.13, 5.493], [4.512, 8.522, 8.939], [0.859, 4.606, 8.411], [10.057, 1.922, 11.061], [1.059, 2.043, 11.652], [1.22, 8.806, 6.605], [1.14, 4.965, 11.382], [5.188, 5.355, 10.45], [9.922, 4.499, 5.868], [8.8, 5.603, 5.472], [1.813, 5.718, 7.716], [5.887, 7.891, 8.42], [0.017, 7.674, 12.041], [1.14, 3.572, 12.284], [5.59, 0.985, 11.995], [4.932, 5.23, 7.871], [3.539, 5.602, 5.649], [1.945, 9.765, 10.519], [1.414, 0.768, 12.578], [0.9, 5.006, 5.351], [4.886, 9.604, 10.128], [0.721, 9.226, 9.625], [7.852, 8.118, 10.109], [8.624, 10.079, 17.777], [4.967, 3.49, 5.957], [1.839, 7.519, 5.862], [1.143, 8.637, 12.743], [8.409, 1.913, 5.834], [7.998, 6.759, 7.709], [3.024, 1.074, 8.195], [6.098, 5.164, 21.826], [7.21, 3.414, 21.535], [4.868, 10.205, 19.184], [9.931, 10.412, 21.338], [0.128, 2.819, 17.542], [7.54, 1.665, 23.349], [6.314, 2.953, 14.306], [4.732, 1.661, 23.301], [9.93, 3.407, 21.333], [3.434, 10.411, 22.924], [9.324, 6.796, 15.244], [1.962, 10.41, 21.532], [7.212, 10.416, 21.536], [1.97, 9.096, 17.844], [0.846, 1.661, 21.814], [9.526, 5.225, 17.566], [0.848, 8.661, 21.817], [2.29, 8.662, 23.347], [2.289, 1.664, 23.34], [8.686, 3.411, 22.922], [0.848, 5.16, 21.815], [1.947, 2.108, 18.282], [3.466, 8.222, 18.907], [5.273, 9.837, 17.232], [6.099, 8.665, 21.824], [2.434, 2.035, 16.334], [10.011, 6.752, 19.213], [6.986, 5.056, 16.029], [4.682, 10.414, 21.341], [7.276, 5.735, 18.08], [9.567, 3.64, 19.192], [8.685, 10.414, 22.924], [7.542, 5.162, 23.351], [5.193, 3.315, 19.016], [9.984, 1.662, 23.294], [4.732, 5.163, 23.3], [1.96, 6.911, 21.533], [6.096, 1.664, 21.824], [8.018, 2.026, 15.926], [0.605, 0.204, 17.604], [3.434, 6.91, 22.925], [3.432, 3.411, 22.924], [4.134, 0.74, 15.956], [9.929, 6.91, 21.334], [4.732, 8.661, 23.297], [5.628, 6.994, 17.744], [2.289, 5.161, 23.346], [3.481, 1.943, 14.142], [3.289, 3.453, 18.699], [8.688, 6.912, 22.925], [7.542, 8.668, 23.351], [5.697, 1.501, 19.655], [1.937, 3.296, 14.892], [6.968, 3.678, 18.007], [4.681, 6.912, 21.34], [9.984, 5.159, 23.29], [4.681, 3.412, 21.342], [1.961, 3.413, 21.529], [9.984, 8.657, 23.293], [0.233, 2.331, 14.663], [0.487, 7.55, 17.169], [9.47, 10.138, 15.218], [5.587, 0.14, 14.757], [9.734, 0.225, 19.272], [0.721, 1.666, 19.788], [7.21, 6.915, 21.541], [9.917, 1.369, 16.172], [9.066, 8.64, 16.499], [0.461, 8.687, 19.58], [8.417, 7.465, 18.176], [8.431, 5.289, 19.721], [0.603, 5.1, 19.685], [8.943, 7.897, 12.461], [8.684, 1.855, 19.366], [-0.012, 5.952, 16.286], [7.272, 6.459, 14.519], [6.66, 3.195, 16.246], [5.584, 8.248, 16.494], [7.31, 0.978, 14.085], [6.41, 8.991, 12.185], [2.855, 9.563, 16.141], [1.3, 5.068, 15.574], [5.899, 8.596, 19.778], [7.216, 8.224, 15.744], [4.735, 3.008, 12.909], [3.214, 6.688, 14.233], [3.477, 4.588, 14.029], [4.991, 7.248, 15.114], [5.645, 5.352, 19.584], [5.164, 2.329, 16.863], [4.866, 7.136, 19.413], [3.064, 0.38, 18.536]]}, "run_times": ["melt and quench of 2 cells with the learned potential PET-MAD, 64 runs (164 atoms): 3,528 to 5,524 s each on 4 vCPUs (AMD EPYC).", "r²SCAN relaxation, 128 runs (164 atoms): 132 to 892 s each on 16 vCPUs (AMD EPYC, Intel Xeon).", "HSE06 single point, 4 runs (164 atoms): 434 to 742 s each on 16 vCPUs (AMD EPYC, Intel Xeon)."]}